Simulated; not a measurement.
{"property": "adsorption energy", "adsorbate": "WF6", "adsorbate_name": "tungsten hexafluoride", "adsorbate_formula": "F6W", "surface": "bare CoSi₂(111), ending in a Si–Co–Si trilayer", "series": ["Adsorption of compounds of W on bare CoSi₂(111), ending in a Si–Co–Si trilayer, changing the ligands", "Adsorption of the compounds MF6 on bare CoSi₂(111), ending in a Si–Co–Si trilayer, changing the central atom M", "Adsorption of WF6 on bare silicides and aluminides, changing the compound"], "definition": "The energy of the slab with one adsorbate, less those of the relaxed clean slab and the free adsorbate, so that a negative one means binding. It has no zero-point, thermal or spin–orbit term.", "method": "Plane-wave PAW DFT in our DFT code, with a dipole correction and Gaussian smearing of 0.2 eV, extrapolated to none. r²SCAN+rVV10 relaxed the slabs at a cutoff of 570 eV with a shifted 3×3 mesh. rev-vdW-DF2 and vdW-DF2 each relaxed the lowest structure and its references again, with no search of its own (so a looser form may be lower in it) and with the slab scaled to its own lattice, at 510 eV (570 for vdW-DF2). VASP 6.6.1 repeated the main single points at 600 eV, from two starts of the spins and with a free moment. Its slabs had real-space projectors, and each of their starts began with a rough run in RPBE. The free adsorbate is in a box, at Γ with 0.01 eV of smearing. Our DFT code's cutoffs are the middle of a smooth edge, and its single points have its search for lower electronic states. Its runs with the adsorbate are spin-polarised, with a free moment.", "slab": "The slab was cut from the bulk crystal, with 3 Si–Co–Si trilayers. The lowest is held at the bulk's places. Its cell has 54 Si and 27 Co, and one adsorbate on one side, which is 0.91 per nm².", "search": "The learned potential PET-MAD with D3 and another learned potential proposed poses from 240 starts and 48 further moves. DFT took a few steps in 13 trials, and went on to relax 8. The search was for the whole molecule, and didn't look for its reactions, whose products may lie much lower. DFT also started from the structure that was found for MoF6 on the same slab, with its metal replaced. Starts were put in contact, so a barrier may lie between the gas and a structure here.", "known_errors": "This sort of face wasn't checked against measurements. On others r²SCAN+rVV10 mostly bound small adsorbates too strongly, with mean errors of 23% for atoms, radicals and CO on bare metals, 31% for other molecules there and 41% on bare conducting compounds. Against the RPA on its own structures, on Cu, Ru, Mo and TiN, r²SCAN+rVV10 bound molecules more strongly by 0.42 eV on average (44%, in 38 cases), and atoms and radicals by 0.45 eV (12%, in 17). rev-vdW-DF2 did so by 21% and 13%. In 70 random cases, two searches that were at least as thorough as this one differed by over 0.05 eV in five (by up to 1.2 eV, or about 50%), and in a sixth only one of them found a minimum with the molecule whole. So a lower structure is missed in a few per cent or more. In 25 cases, 1.3 to 2 times the area moved the energy by 0.02 eV on average (1%), and 0.19 at most. On ten metallic faces two more held layers moved CO's and O's energies by 0.06 eV on average (2%), and by 0.13 at most.", "doubts": ["Some of these results are doubtful; see the notes after them."], "adsorption_energy_eV": {"r²SCAN+rVV10": -0.87, "rev-vdW-DF2": -0.07, "vdW-DF2": -0.34, "r²SCAN+rVV10 in VASP": -0.82}, "agreement": "The 3 functionals agree on the sign. They span 0.80 eV, or 92% of r²SCAN+rVV10's value.", "lower_product_from_another_start": {"about": "So in r²SCAN+rVV10 the whole adsorbate is at best metastable. The barrier to this wasn't calculated and may be high, and other products may lie lower.", "spin": "Unlike the main structure, this one was calculated without spin, and wasn't tested for a magnetic state.", "binding": "It is split into F5W (bonded to the surface's Co and Si) and F (bonded to the surface's Si). Within the adsorbate 1 W–F bond opened.", "energy_from_the_same_zero_eV": {"r²SCAN+rVV10": -1.99, "rev-vdW-DF2": null, "vdW-DF2": null}, "why_null": {"rev-vdW-DF2": "It didn't keep this form in that functional. It is split into F4W (bonded to the surface's Co and Si) and 2 × F (bonded to the surface's Si). Within the adsorbate 2 W–F bonds opened.", "vdW-DF2": "It didn't keep this form in that functional. It is split into F4W (bonded to the surface's Co and Si) and 2 × F (bonded to the surface's Si). Within the adsorbate 2 W–F bonds opened."}}, "in_r²SCAN+rVV10": {"geometry": {"about": "A bond here is a distance within 0.4 Å of the sum of two covalent radii, or 0.3 Å with H.", "binding": "3 of its F are each bonded to 1 Si of the surface.", "bonds_to_the_surface": {"adsorbate F (which had bonds to 1 W) to surface Si": {"ang": [1.72, 1.72, 1.72], "bond_index_ICOBI": [0.45, 0.45, 0.44]}}, "height_of_its_lowest_F_over_the_outermost_Si_ang": 1.55, "its_most_changed_bonds_free_and_adsorbed_ang": {"W–F": [[1.838, 2.202], [1.838, 2.197], [1.838, 2.178], [1.838, 1.851]]}, "largest_move_in_the_slab_but_for_H_ang": {"Co": 0.71}, "shortest_distance_to_its_periodic_images_ang": 7.74}, "parts_of_the_energy_eV": {"straining_the_slab": 0.56, "straining_the_adsorbate": 4.4, "joining_the_two_in_those_shapes": -5.83}, "rVV10's_term_within_the_whole_eV": -0.43, "bader_charges_e": {"net_on_the_adsorbate's_atoms": -1.83, "at_its_closest_bonds_before_and_after": {"adsorbate F (which had bonds to 1 W)": [-0.58, -0.88], "surface Si": [0.41, 0.92]}}, "dipole_of_the_free_adsorbate_debye": 0.0, "work_function_clean_and_covered_eV": [5.33, 5.52], "moments_muB": {"free_adsorbate": 0.0, "clean_slab": 0.0, "slab_with_the_adsorbate": 1.93, "of_which_on_the_adsorbate_by_hirshfeld": 1.88}, "other_relaxed_structures": [{"binding": "No atom of it is within bonding distance of the surface, and it has no ordinary hydrogen bond.", "spin": "Unlike the main structure, this one was calculated without spin, and wasn't tested for a magnetic state.", "energy_from_the_same_zero_eV": -0.3}], "structure": {"about": "In Å, from the slab's nearest atom, with z along the outward normal.", "cell_ang": [[11.259, 0.0, 0.0], [-5.629, 9.75, 0.0], [0.0, 0.0, 29.0]], "adsorbate": ["W -0.27 2.00 2.84", "F -1.84 1.09 3.21", "F 1.40 2.97 1.84", "F -1.73 3.19 1.71", "F 0.03 0.13 1.71", "F -0.23 3.56 3.83", "F 1.09 1.24 3.84"], "nearest_atoms_of_the_slab": ["Si 0.00 0.00 0.00", "Si -1.86 3.23 0.00", "Si 1.85 3.22 0.19", "Co 0.07 4.37 -0.79", "Co 1.96 1.11 -0.79", "Co -1.84 1.09 -0.80", "Co 0.02 -2.17 -0.75", "Co -3.73 4.33 -0.75", "Si 0.05 2.18 -1.18", "Co 3.78 4.33 -0.30", "Si 1.93 -1.08 -1.11", "Si -1.83 5.44 -1.12", "Si -3.64 0.05 0.20", "Si 1.96 5.46 -0.99", "Si 3.84 2.20 -0.99", "Si -1.98 -1.15 -1.28", "Si -3.85 2.09 -1.28"]}}, "as_the_other_functionals_relaxed_it": {"rev-vdW-DF2": {"lattice_longer_by_percent": 0.8, "bond_from_its_F_to_Si_ang": 1.77}, "vdW-DF2": {"lattice_longer_by_percent": 3.1, "binding": "2 of its F are each bonded to 1 Si of the surface.", "bond_from_its_F_to_Si_ang": 1.82}}, "orbital_levels_from_the_vacuum_eV": {"about": "An empty level within 1.2 eV of the vacuum is left out.", "r²SCAN+rVV10": {"free_adsorbate": {"highest_filled": -11.17, "lowest_empty": -5.23}}}, "notes_on_the_results": {"doubts": ["It counts as whole, but has 3 W–F bonds stretched by over 18%, and so has gone part of the way to a reaction.", "An atom of the slab more than 5 Å from the adsorbate moved by 0.4 Å, so the value may depend on the size of the cell."]}, "runs_below": "They are those on the slab with its adsorbate, and any that ran out of memory. The references' had like inputs, and are left out with their warnings. The first steps were stopped after six on purpose, which our DFT code can call a failure.", "run_times": ["relaxations with a learned potential, and not DFT (88 atoms): 27 s on one shared H100.", "search for poses with the learned potential PET-MAD-S 1.6.0 and D3 (88 atoms): 937 s on 16 vCPUs (Intel Xeon).", "r²SCAN+rVV10 first steps from several poses in our DFT code, 4 runs (88 atoms): 660 to 3,618 s each on 8 vCPUs (AMD EPYC, Intel Xeon).", "r²SCAN+rVV10 relaxation in our DFT code, 7 runs (88 atoms): 274 to 1,095 s each on 8 vCPUs (AMD EPYC, Intel Xeon).", "r²SCAN+rVV10 relaxation in our DFT code (88 atoms): 690 s on 16 vCPUs (Intel Xeon).", "r²SCAN+rVV10 single point in our DFT code (88 atoms): 985 s on 16 vCPUs (Intel Xeon).", "r²SCAN+rVV10 single point in our DFT code, 2 runs (88 atoms): 416 to 426 s each on 8 vCPUs (AMD EPYC, Intel Xeon).", "rev-vdW-DF2 relaxation in our DFT code (88 atoms): 457 s on 16 vCPUs (Intel Xeon).", "rev-vdW-DF2 single point in our DFT code (88 atoms): 370 s on 16 vCPUs (Intel Xeon).", "vdW-DF2 relaxation in our DFT code (88 atoms): 962 s on 16 vCPUs (Intel Xeon).", "vdW-DF2 single point in our DFT code (88 atoms): 373 s on 16 vCPUs (Intel Xeon).", "rev-vdW-DF2 relaxation in our DFT code (88 atoms): 385 s on 8 vCPUs (AMD EPYC).", "rev-vdW-DF2 single point in our DFT code (88 atoms): 238 s on 8 vCPUs (Intel Xeon).", "vdW-DF2 relaxation in our DFT code (88 atoms): 523 s on 8 vCPUs (AMD EPYC).", "vdW-DF2 single point in our DFT code (88 atoms): 140 s on 8 vCPUs (Intel Xeon)."]}